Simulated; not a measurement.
{"formula": "Ba3Cr2SbO9", "space_group": "Ama2", "property": "effective masses", "method": {"name": "r²SCAN+U without spin–orbit coupling or phonons, as the bare bands' conductivity masses, averaged over each edge's carriers at 300 K", "program": "The DFT code and BoltzTraP2 26.3.1"}, "notes": ["A carrier's mass is the harmonic mean over directions.", "The distance to the next band is the least at one k-point, among the states within 0.1 eV of the edge.", "A density-of-states mass is that of one band with both spins which would hold as many carriers.", "The moments are held in their order, which a real crystal may have lost at 300 K. Another order, even of nearly the same energy, can halve or double a heavy mass.", "Values are capped at 50 mₑ. A heavier mass is only rough, and the interpolation's noise can make it far too light.", "These masses can depend strongly on the U, and with the same U two codes differed by a quarter in one of our tests. Real carriers in such a crystal may hop as small polarons, which are left out.", "Coordinates of k are in the reciprocal axes of the conventional cell.", "The remaining notes are on the crystal's structure and ground state.", "The crystal's structure is within 0.1 Å of space group P6_3/mmc.", "In our tests on oxides, the gap in r²SCAN with a U missed measured ones by 0.5 eV on average, and was about as often too wide as too narrow.", "r²SCAN+U can choose the wrong magnetic order, or give one to a crystal that really has none.", "With a U, an order of the d orbitals can distort a crystal far more than it really does."], "caution": "Some of these results are doubtful; see the notes after them.", "structure": {"cell": {"a": 14.053, "b": 9.942, "c": 5.72}, "sites": [["Ba", "4b", 0.25, 0.0016, 0], ["Ba", "8c", 0.0959, 0.1669, 0.4965], ["Cr", "8c", 0.1588, 0.3344, 0.999], ["Sb", "4a", 0, 0, 0.9971], ["O", "4b", 0.25, 0.2602, 0.2181], ["O", "4b", 0.25, 0.2628, 0.7838], ["O", "4b", 0.25, 0.4808, 0.9973], ["O", "8c", 0.0804, 0.4174, 0.2478], ["O", "8c", 0.081, 0.1635, 0.9962], ["O", "8c", 0.0811, 0.4182, 0.7425]], "relaxed_in": "r²SCAN+U (U = 1 eV on Cr)", "starting_structure": "a guess, made by putting other elements into another crystal's structure, and relaxing or resizing it with learned potentials"}, "values": {"electron_mass_mₑ": 7.3, "electron_masses_by_direction_mₑ": {"along c": 4.4, "along b": 6.1, "along a": "over 50"}, "electron_density_of_states_mass_mₑ": 7.4, "effective_density_of_conduction_states_at_300_K_per_cm3": 5.1e+20, "conduction_bottom_at": "near k = (0.01, 0.63, 0.2)", "distance_to_the_next_conduction_band_of_its_spin_eV": 0.0, "distance_to_the_conduction_bottom_of_the_other_spin_eV": 2.77, "hole_mass_mₑ": 7.2, "hole_masses_by_direction_mₑ": {"along c": 4.8, "along b": 6.4, "along a": 20}, "hole_density_of_states_mass_mₑ": 6.5, "effective_density_of_valence_states_at_300_K_per_cm3": 4.2e+20, "valence_top_at": "near k = (0.46, 0.59, 0.18)", "distance_to_the_next_valence_band_of_its_spin_eV": 0.0, "distance_to_the_valence_top_of_the_other_spin_eV": 0.83}, "ground_state": {"method": "r²SCAN+U", "program": "dft", "energy_above_hull_meV_per_atom": 7, "magnetic_order": "ferromagnetic"}, "notes_on_the_results": {"notes": ["The conduction band comes within 0.02 eV of its bottom at a point near k = (0.46, 0.59, 0.18) too.", "Electrons, whose edge lies at a point near k = (0.01, 0.63, 0.2): 4.36 mₑ along c, 6.12 along b and 50 along a, with a harmonic mean of 7.27. Their band comes within 0.02 eV of that edge at a point near k = (0.46, 0.59, 0.18), where the gap counts as direct. Their density-of-states mass, that of one band with both spins which would hold as many carriers as all their valleys do, is 7.40 mₑ. At the edge's own wavevector, the next band of its spin lies 0.15 eV higher. Among the states within 0.1 eV of the edge, that vertical distance falls to zero. The other spin's edge lies about 2.77 eV higher.", "HSE06 puts the conduction bottom at zone-boundary point k = (0, 1, 0), so the electrons' masses may differ from these.", "HSE06 puts the valence top at zone-boundary point k = (0, 0.5, 0.5), so the holes' masses may differ from these.", "The gap of these bands, 0.21 eV, is well under HSE06's, 1.04, but HSE06 can overstate the gaps of such compounds, so either may be the nearer.", "The real crystal may be a metal, without these band edges.", "The remaining notes are on the crystal's structure and ground state.", "The crystal's relaxation began in space group P6_3/mmc with 30 atoms in the primitive cell, and didn't keep that symmetry."], "on_the_method": {"known_error": "We have no test on magnets or on bands as narrow as its electrons' and holes', whose masses depend strongly on the functional and the U, and whose real carriers often hop as small polarons."}}, "run_times": {"this_property": ["r²SCAN+U single point with band energies, 6 runs (30 atoms, 147 k-points, spin-polarised): from 36 s (bands at 2 k-points) to 4.4 min (bands at 320 k-points) on 16 vCPUs (AMD EPYC), summing to 14 min.", "BoltzTraP2, band interpolation and Boltzmann transport (30 atoms, 10 bands, 275 irreducible k-points): 7 s on 4 vCPUs (AMD EPYC).", "Together these used 3.8 vCPU-hours."]}}